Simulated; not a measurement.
{"formula": "Sr2Pd4AuGe3", "space_group": "P-4m2", "property": "Mössbauer parameters", "of": {"nucleus": "197Au"}, "method": {"name": "r²SCAN", "program": "dft", "known_error": "Those of linear gold(I) were 11 to 38% too small, and those of square-planar gold(III) up to 1.9 mm/s off, most of all where the measured one is near zero."}, "notes": ["Spin–orbit coupling is left out, which can move the gradients at and beside Au. In our tests it moved some heavy elements' by next to nothing, and Bi's in Bi₂Se₃ by over half.", "The line was fitted to shifts from −1.47 to +2.45 mm/s, so one outside that range may be further off."], "values": {"sites": {"Au": {"isomer_shift_mm_per_s": null, "quadrupole_splitting_mm_per_s": 0.8, "Vzz_1e21_V_per_m2": 7.55, "asymmetry": 0, "Vzz_axis": "along c"}}}, "structure": {"cell": {"a": 4.418, "c": 10.331}, "sites": [["Sr", "2g", 0, 0.5, 0.2548], ["Pd", "1a", 0, 0, 0], ["Pd", "1b", 0.5, 0.5, 0], ["Pd", "2g", 0, 0.5, 0.6457], ["Au", "1c", 0.5, 0.5, 0.5], ["Ge", "1d", 0, 0, 0.5], ["Ge", "2g", 0, 0.5, 0.8825]], "relaxed_in": "r²SCAN", "starting_structure": "a calculated one from the Alexandria database"}, "ground_state": {"method": "r²SCAN", "program": "dft", "energy_above_hull_meV_per_atom": 51, "magnetic_order": "none"}, "notes_on_the_results": {"notes": ["The parameters are for atoms at rest. Velocities are for the γ ray of 77.3 keV. The splitting has the sign of eQVzz, for the ground level's tabulated quadrupole moment Q of +547 mb (Stone, IAEA, INDC(NDS)-0833, 2021).", "At Au the isomer shift comes out as +3.08 mm/s.", "By Löwdin's projections in the DFT code, Au's d orbitals hold 9.70 electrons, and dxy + dx²−y² − (dxz + dyz)/2 − dz² is −0.01, with z along the axis of Vzz. These counts move charge from anions to cations, so they compare only between sites with like neighbours, and to about 0.03 electron. A positive imbalance makes Vzz more positive, but uneven p orbitals, which aren't counted, often outweigh it.", "The isomer shift is against a source in Pt, from the density at the nucleus by a straight line that is fitted to the measured shifts of 12 sites. It misses those by nearly a fifth of their range, so the shift isn't given as a value."]}, "run_times": {"this_property": ["r²SCAN single point with electric field gradients (10 atoms, 1,960 k-points): 2.5 min on 4 vCPUs (Intel Xeon).", "r²SCAN single point with electric field gradients on a coarser k-mesh as a check (10 atoms, 968 k-points): 1.9 min on 4 vCPUs (Intel Xeon).", "r²SCAN single point (10 atoms, 432 k-points): 46 s on 4 vCPUs (Intel Xeon).", "Together these used 21 vCPU-minutes."]}}